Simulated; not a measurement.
{"formula": "CoSbS", "space_group": "P2_13", "property": "orbital make-up of the electronic states", "method": {"name": "r²SCAN, with Löwdin's projections of the states", "program": "our DFT code", "known_error": "In our tests on 61 crystals, our DFT code and VASP agreed within 0.05 eV on a centre and 1 point on a share nine times in ten, but another choice of orbitals often changes a share by 10 to 60% of itself, and typically moves a centre by 0.1 eV, or by 0.3 for an early metal's d and 0.7 for a metal's p."}, "notes": ["Our DFT code projects the states on free atoms' orbitals, made orthogonal by Löwdin's method, and our own script averages over energy, so counts and shares are approximate.", "A shell's centre is the mean energy of the middle 80% of its filled states, over all its element's atoms, and its marks are the means around their 10% and 90% points. Its count includes its share of the bonds, so a formally empty shell has one too.", "Energies are from the valence-band top, and states are counted down to −12 eV, or −17 for Sb 5s, Sb 5p and S 3p. A shell may have gaps between its marks, so its centre is a mean and needn't be a level. Weight in a distant band can pull a mark far out, and the centre too.", "The shares of the highest filled and the lowest empty state are means over any states that are degenerate with them. Those within 0.3 eV can differ, since a flatter band nearby can outweigh that state.", "The rest of the states lies in shells that aren't named, such as most elements' outer s, or in no orbital, as between the atoms. Most metals' empty p shells aren't projected on, so their neighbours' counts and shares take in part of that weight.", "These states are calculated without spin–orbit coupling, which would split Sb 5p.", "The remaining notes are on the crystal's structure and ground state.", "A real form can lie above another if it is made at high pressure or temperature. DFT can also misrank two forms, as r²SCAN puts rutile above anatase, and hcp Co above bcc."], "caution": "The crystal's structure or ground state is in some doubt; see the notes after the results.", "structure": {"cell": {"a": 5.832}, "sites": [["Co", "4a", 0.017, 0.017, 0.017], ["Sb", "4a", 0.3734, 0.3734, 0.3734], ["S", "4a", 0.6216, 0.6216, 0.6216]], "relaxed_in": "r²SCAN", "starting_structure": "a calculated one from the Materials Project"}, "values": {"filled_shells": {"Co 3d": {"electrons_per_atom": 7.9, "centre_eV": -1.33, "lower_mark_eV": -3.5, "upper_mark_eV": -0.5}, "Sb 5s": {"electrons_per_atom": 1.7, "centre_eV": -8.94, "lower_mark_eV": -11.6, "upper_mark_eV": -4.1}, "Sb 5p": {"electrons_per_atom": 3.1, "centre_eV": -3.29, "lower_mark_eV": null, "upper_mark_eV": -0.7}, "S 3p": {"electrons_per_atom": 4.6, "centre_eV": -4.15, "lower_mark_eV": -7.0, "upper_mark_eV": -1.2}}, "shares_within_0.3_eV_of_the_valence_band_top_percent": {"Co 3d": 48, "Sb 5p": 24, "S 3p": 22, "Sb 5s": 1, "the rest": 6}, "shares_within_0.3_eV_of_the_conduction_band_bottom_percent": {"Co 3d": 67, "S 3p": 11, "Sb 5p": 9, "Sb 5s": 6, "the rest": 6}, "shares_of_the_highest_filled_state_percent": {"Co 3d": 35, "Sb 5p": 30, "S 3p": 29, "the rest": 6}, "shares_of_the_lowest_empty_state_percent": {"Co 3d": 76, "S 3p": 7, "Sb 5s": 6, "Sb 5p": 6, "the rest": 5}}, "ground_state": {"method": "r²SCAN", "program": "our DFT code", "energy_above_hull_meV_per_atom": 21, "magnetic_order": "none"}, "notes_on_the_results": {"notes": ["Part of Sb 5p lies far down, among the s bands, which pull its lower mark down to −8.7 eV, so that isn't given as a value.", "The remaining notes are on the crystal's structure and ground state.", "The crystal lies 21 meV per atom above another structure of this formula, a measured one (COD 9004094) in space group Pbca.", "Without spin–orbit coupling, a narrow gap in r²SCAN of a compound of Sb, Te, Hg or Tl can be too wide as well as too narrow."]}, "run_times": {"this_property": ["Our DFT code, r²SCAN single point with density of states (12 atoms, 5×5×5 k-mesh, 10×10×10 k-mesh for the density of states): 18 s on 16 vCPUs (AMD EPYC)."]}}